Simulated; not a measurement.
{"formula": "LiCoPdO4", "space_group": "Imma", "property": "refractive index and optical absorption", "method": {"name": "r²SCAN+U by independent particles, moved to HSE06's gap, without excitons, local fields, phonons or spin–orbit coupling", "program": "dft"}, "notes": ["The onsets share the error of HSE06's gap. In our tests on eight compounds of Cr, Fe, Co or Ni without moments, HSE06's gap was always wider than the measured one, by 0.5 to 2.3 eV, about as much as it lay above plain r²SCAN's.", "Coordinates of k are in the reciprocal axes of the conventional cell.", "The remaining notes are on the crystal's structure and ground state.", "In a compound of low-spin Fe, Co or Ni without moments, the gap in r²SCAN+U can be too wide as well as too narrow."], "caution": "Some of these results are doubtful; see the notes after them.", "values": {"refractive_index_at_long_wavelengths": 2.52, "electronic_permittivity": 6.33, "refractive_index_at_589_nm": 2.71, "refractive_index_at_589_nm_by_polarisation": {"along a": 2.61, "along b": 2.75, "along c": 2.76}, "birefringence_at_long_wavelengths": 0.121, "birefringence_at_589_nm": 0.15, "abbe_number": 9.0, "onset_of_direct_absorption_at_1_per_μm_eV": 2.88, "onset_above_band_gap_eV": 0.09, "onset_of_direct_absorption_at_10_per_μm_eV": 3.18, "direct_absorption_at_589_nm_per_μm": 0, "efficiency_of_an_ideal_solar_cell_0.5_μm_thick_by_direct_absorption_percent": 5.9}, "structure": {"cell": {"a": 5.681, "b": 5.96, "c": 8.25}, "sites": [["Li", "4e", 0, 0.25, 0.6331], ["Co", "4c", 0.25, 0.25, 0.25], ["Pd", "4a", 0, 0, 0], ["O", "8h", 0, 0.0343, 0.2417], ["O", "8i", 0.2336, 0.25, 0.0181]], "relaxed_in": "r²SCAN+U (U = 2.3 eV on Co)", "starting_structure": "a guess, made by putting other elements into another crystal's structure, and relaxing or resizing it with learned potentials"}, "ground_state": {"method": "r²SCAN+U", "program": "dft", "energy_above_hull_meV_per_atom": 0, "magnetic_order": "none"}, "notes_on_the_results": {"notes": ["The shift to HSE06's gap, of 1.08 eV, is probably set by d or f levels. It would then be false for the other transitions, and this spectrum far from the real one.", "Every transition is moved up by 1.08 eV, which makes the least direct gap 2.79 eV, as in HSE06. That is also its band gap.", "The transition across r²SCAN+U's least direct gap, at the zone-boundary point k = (0, 0, 1), is forbidden or nearly so: its Kane energy 2|p|²/m is under 0.01 eV. The first transition at that point whose mean Kane energy is 1 eV or more lies 1.73 eV higher.", "Some polarisation reaches 1 per μm at 2.85 eV, and at 3.03 eV all of them do, a spread of 0.18 eV. By axis, it is first reached at 2.94 eV along a, 3.03 eV along b and 2.85 eV along c.", "Up to 10 eV, the mean ε₂, smoothed by 0.1 eV, has peaks of 8.0 at 4.4 eV, 9.8 at 5.6 eV and 2.1 at 9.2 eV.", "Sunlight (AM1.5G) offers 3.1 mA/cm² above the band gap of 2.79 eV, of which a film 500 nm thick on a mirror, with no reflection at its front, absorbs 2.6. With only the radiative loss of a perfect absorber with that gap, a film's efficiency would be 5.9%.", "If this gap lies between the filled and the empty d levels of Co, HSE06 may overstate it, since in pyrite it sets such levels over 1 eV farther apart than GW does (Zhang and Jiang, 2021, Front. Chem. 9, 747972). The onsets would then be too high, and the index too low."], "on_the_method": {"known_error": "In our test on pyrite, in which so large a shift was set by d levels, this method put the edge of absorption over 1 eV too high."}}, "run_times": {"this_property": ["HSE06 single point with band energies (14 atoms, 4×4×4 k-mesh, bands at 1 k-point): 24 s on 16 vCPUs (Intel Xeon).", "r²SCAN+U single point with independent-particle optics (14 atoms, 300 k-points, 150-point k-mesh for the optics, 117 bands, k·p interpolation between the k-points): 1.9 min on 4 vCPUs (Intel Xeon).", "r²SCAN+U single point with independent-particle optics (14 atoms, 300 k-points, 1 k-point for the optics, 39 empty bands): 47 s on 4 vCPUs (Intel Xeon).", "Together these used 17 vCPU-minutes."]}}